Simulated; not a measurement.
{"formula": "Zr5Au4In", "space_group": "P4/mmm", "property": "magnetic ground state among collinear orders", "method": {"name": "r²SCAN", "program": "dft", "known_error": "On metals with no moment on V to Ni or in an f shell in our tests, it told rightly whether a magnet has a net moment or is an antiferromagnet in 4 of 7, gave moments to 7 of 18 that have no magnetic order, and made weak magnets' moments several times too large. Its competing phases and elements may have used any of our builds. Put on one zero, their energies agreed within 0.13 meV per atom in nine of ten, but about one magnetic run in fifty ended in another state."}, "notes": ["The moments are spins alone, and a site's is that within a sphere whose radius is about 0.4 of its atom's shortest bond.", "A label such as Zr1 counts that element's sites, in the structure's order.", "The values with spin–orbit coupling rest on a further run, with no atom moved and the spins started along c. All the others leave it out.", "The polarisation is averaged over about 0.1 eV, and is negative since it favours the spin of the negative moments."], "caution": "Some of these results are doubtful; see the notes after them.", "structure": {"cell": {"a": 3.12, "c": 20.6}, "sites": [["Zr", "1a", 0, 0, 0], ["Zr", "2g", 0, 0, 0.1962], ["Zr", "2g", 0, 0, 0.3914], ["Au", "2h", 0.5, 0.5, 0.0979], ["Au", "2h", 0.5, 0.5, 0.2942], ["In", "1d", 0.5, 0.5, 0.5]], "relaxed_in": "r²SCAN", "starting_structure": "a calculated one from the Alexandria database"}, "values": {"magnetic_order": "ferrimagnetic", "kind_of_order_is_decided_in_this_method": false, "net_moment_μB_per_formula_unit": 0.01, "magnetisation_T": 0.001, "site_moments_μB": {"Zr1": 0.41, "Zr2": -0.31, "Zr3": 0.11}, "spin_polarisation_at_fermi_level_percent": -4, "with_spin_orbit": {"sizes_of_spin_moments_μB": {"Zr": {"from": 0.03, "to": 0.28}}, "net_spin_moment_μB_per_formula_unit": 0.2}, "without_it_on_the_same_k_points": {"sizes_of_spin_moments_μB": {"Zr": {"from": 0.03, "to": 0.28}}, "net_spin_moment_μB_per_formula_unit": 0.17}, "list_of_orders": [{"order": "the ground state's order (spins opposed in all of the Zr1–Zr2 pairs at 4.06 Å)", "energy_meV_per_magnetic_atom": -10.2}, {"order": "spins opposed in all of the Zr2–Zr3 pairs at 4.05 Å and all of the Zr1–Zr2 pairs at 4.06 Å", "energy_meV_per_magnetic_atom": -7.7}, {"order": "parallel spins (0.2 μB on only 3/5 of the Zr)", "energy_meV_per_magnetic_atom": -7.1}, {"order": "no moments", "energy_meV_per_magnetic_atom": 0}]}, "ground_state": {"method": "r²SCAN", "program": "dft", "energy_above_hull_meV_per_atom": 57}, "notes_on_the_results": {"notes": ["By their coarse meshes of k-points, the list's energies can be several meV off.", "The magnetic order is undecided, since the lowest states are too close to rank with confidence. One of them has a net moment of 0.8 μB per formula unit, and the values are for another. Spins are parallel out to 3.12 Å, and opposed in all of the Zr1–Zr2 pairs at 4.04 Å and in none of the Zr1–Zr1 pairs at 4.41 Å. DFT often gives a metal weak moments that the real one lacks, so this one's may not be real.", "This is the lowest state found from 11 collinear starts. The list's distances and energies, per magnetic atom, are from rougher runs with fewer k-points, on the structure relaxed from parallel spins. With the two compared states relaxed and with the full k-points, this state lies 6.2 meV per magnetic atom below the state without moments. The atoms that count as magnetic here are 3/5 of the Zr."]}}